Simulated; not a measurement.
{"formula": "Ba2CrAmO6", "space_group": "Fm-3m", "property": "magnetic ground state among collinear orders", "method": {"name": "r²SCAN+U (U = 1 eV on Cr)", "program": "dft", "known_error": "On oxides and halides with a U in our tests, it told rightly whether a magnet has a net moment or is an antiferromagnet in 158 of 184, missed measured ordered moments by 0.3 μB on average, and gave an order to 10 of 11 that really have none."}, "notes": ["The moments are spins alone, and a site's is that within a sphere whose radius is about 0.4 of its atom's shortest bond.", "The values with spin–orbit coupling rest on a further run, with no atom moved and the spins started along c. All the others leave it out.", "Nearly all the compounds of Am from which the hull is built are copies of like elements' compounds, so a missing competing phase is likelier than usual.", "A partly filled 5f shell has several states in r²SCAN, and a calculation can end in one that is up to 0.1 eV per atom above the lowest, with another gap and another ranking of the magnetic orders. In our tests against measurement, r²SCAN bound trivalent americium too weakly, by about 0.8 eV for each Am atom, and tetravalent by 0.4. So it can make americium divalent where it really isn't.", "The moments on americium are the spins alone, without the orbital moment. In trivalent americium, the usual kind, the orbital moment cancels the spin, so americium may really have no moment.", "The fillings of the 5f orbitals in these states weren't compared, so some of the difference between them may not be a coupling of the spins.", "r²SCAN puts the filled 5f levels of americium too high and the empty ones too low, so the real gap may be much wider than r²SCAN's, as it was by 1.5 to 2 eV in our tests of three dioxides."], "caution": "Some of these results are doubtful; see the notes after them.", "structure": {"cell": {"a": 8.27}, "sites": [["Ba", "8c", 0.25, 0.25, 0.25], ["Cr", "4a", 0, 0, 0], ["Am", "4b", 0.5, 0.5, 0.5], ["O", "24e", 0.2435, 0, 0]], "relaxed_in": "r²SCAN+U (U = 1 eV on Cr)", "starting_structure": "a guess, made by putting other elements into another crystal's structure, with its cell estimated from like compounds, by learned potentials and a fit to DFT's volumes"}, "values": {"magnetic_order": "ferrimagnetic", "kind_of_order_is_decided_in_this_method": true, "net_moment_μB_per_formula_unit": 1.0, "magnetisation_T": 0.082, "site_moments_μB": {"Cr": -2.47, "Am": 3.85, "O": -0.07}, "with_spin_orbit": {"sizes_of_spin_moments_μB": {"Cr": 2.46, "Am": 3.64}, "net_spin_moment_μB_per_formula_unit": 0.86}, "without_it_on_the_same_k_points": {"sizes_of_spin_moments_μB": {"Cr": 2.47, "Am": 3.85}, "net_spin_moment_μB_per_formula_unit": 1.0}, "list_of_orders": [{"order": "the ground state's order (spins opposed in all of the Am–Cr pairs at 4.14 Å)", "energy_meV_per_magnetic_atom": -45}, {"order": "spins opposed in 2/3 of the Am–Cr pairs at 4.14 Å", "energy_meV_per_magnetic_atom": -30}, {"order": "spins opposed in half of the Am–Cr pairs at 4.14 Å", "energy_meV_per_magnetic_atom": -28}, {"order": "spins opposed in 1/3 of the Am–Cr pairs at 4.14 Å", "energy_meV_per_magnetic_atom": -15.5}, {"order": "parallel spins", "energy_meV_per_magnetic_atom": 0}]}, "ground_state": {"method": "r²SCAN+U", "program": "dft", "energy_above_hull_meV_per_atom": 24}, "notes_on_the_results": {"notes": ["By their coarse meshes of k-points, the list's energies can be several meV off.", "Spins are opposed in all of the Am–Cr pairs at 4.13 Å and in none of the Am–Am pairs at 5.85 Å. The pairs that O bridges at over 140° are Am–O–Cr at 4.13 Å (180°), all opposed.", "This is the lowest state found from five collinear starts. The list's distances and energies, per Cr or Am atom, are from rougher runs with fewer k-points, on the structure relaxed from parallel spins. With the two compared states relaxed and with the full k-points, this state lies 50 meV per Cr or Am atom below parallel spins."]}}